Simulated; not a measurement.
{"formula": "BaSn2O3", "space_group": "Pnn2", "property": "refractive index and optical absorption", "method": {"name": "r²SCAN by independent particles, moved to HSE06's gap, without excitons, local fields, phonons or spin–orbit coupling", "program": "dft", "known_error": "In our tests on 54 crystals with direct gaps over 1.2 eV, it missed the refractive index measured below the gap by 3% on average, while Abbe numbers were about a quarter too high, and absorption near the edge was often only half the measured."}, "notes": ["The onsets share the error of HSE06's gap. In our tests on 31 oxides and halides of Zn, Cd, Ga, In, Ge, Sn or Sb, HSE06's gap was nearly always narrower than the measured one, by 0.55 eV on average.", "Coordinates of k are in the reciprocal axes of the conventional cell."], "caution": "Some of these results are doubtful; see the notes after them.", "structure": {"cell": {"a": 5.822, "b": 10.691, "c": 8.25}, "sites": [["Ba", "2a", 0, 0, 0], ["Ba", "2a", 0, 0, 0.4931], ["Sn", "4c", 0.0041, 0.3203, 0.7409], ["Sn", "4c", 0.0288, 0.3261, 0.2202], ["O", "4c", 0.087, 0.3442, 0.977], ["O", "4c", 0.1229, 0.8618, 0.7579], ["O", "4c", 0.1496, 0.1411, 0.2463]], "relaxed_in": "r²SCAN", "starting_structure": "a calculated one from the Open Quantum Materials Database"}, "values": {"refractive_index_at_long_wavelengths": 2.29, "electronic_permittivity": 5.23, "refractive_index_at_589_nm": 2.78, "refractive_index_at_589_nm_by_polarisation": {"along a": 2.8, "along b": 3.04, "along c": 2.48}, "birefringence_at_long_wavelengths": 0.132, "birefringence_at_589_nm": 0.559, "abbe_number": null, "onset_of_direct_absorption_at_1_per_μm_eV": 2.05, "onset_above_band_gap_eV": 0.81, "onset_of_direct_absorption_at_10_per_μm_eV": 2.29, "direct_absorption_at_589_nm_per_μm": 2.2, "efficiency_of_an_ideal_solar_cell_0.5_μm_thick_by_direct_absorption_percent": 11.4}, "ground_state": {"method": "r²SCAN", "program": "dft", "energy_above_hull_meV_per_atom": 98, "magnetic_order": "none"}, "notes_on_the_results": {"notes": ["Every transition is moved up by 0.41 eV, which makes the least direct gap 2.03 eV, as in HSE06. The band gap in HSE06 is 1.24 eV, and without phonons nothing is absorbed between the two.", "The transition across r²SCAN's least direct gap, at a point near k = (0.5, 0.5, 0.21), is weak: its Kane energy 2|p|²/m is 0.57 eV, as a mean over polarisations (1.7 along a, 0.00 along b and 0.00 along c). The first transition at that point whose mean Kane energy is 1 eV or more lies 0.43 eV higher.", "Some polarisation reaches 1 per μm at 2.03 eV, and at 2.23 eV all of them do, a spread of 0.20 eV. By axis, it is first reached at 2.03 eV along a, 2.12 eV along b and 2.23 eV along c.", "Up to 9 eV, the mean ε₂, smoothed by 0.1 eV, has peaks of 4.5 at 4.2 eV and 4.5 at 4.8 eV.", "Light of 589 nm lies above the direct gap, so the index there is the real part of a complex one, which we haven't tested and which can change fast with the wavelength. The mean index rises by 0.0393 from 656 to 486 nm, for an Abbe number of 45.3, which doesn't count, since the crystal absorbs at or near those wavelengths.", "Sunlight (AM1.5G) offers 37.9 mA/cm² above the band gap of 1.24 eV, of which a film 500 nm thick on a mirror, with no reflection at its front, absorbs 13.5 by direct transitions. With only the radiative loss of a perfect absorber with that gap, a film's efficiency would be 11.4%. With so indirect a gap a real film also absorbs with a phonon's help, as silicon does, and could be far more efficient.", "The remaining notes are on the crystal's structure and ground state.", "Another structure of this formula, one from OQMD in space group C2/c, lies 15 meV per atom below the crystal.", "At its size, the gap in r²SCAN is typically 20 to 40% too narrow, by our tests, and can be under half the real one."]}, "run_times": {"this_property": ["HSE06 single point with band energies (24 atoms, 32 k-points, bands at 1 k-point): 40 s on 32 vCPUs (AMD EPYC).", "r²SCAN single point with independent-particle optics (24 atoms, 36 k-points, 18-point k-mesh for the optics, 229 bands, k·p interpolation between the k-points): 3.8 min on 4 vCPUs (Intel Xeon).", "r²SCAN single point with independent-particle optics (24 atoms, 36 k-points, 1 k-point for the optics, 60 empty bands): 2.0 min on 4 vCPUs (Intel Xeon).", "Together these used 45 vCPU-minutes."]}}